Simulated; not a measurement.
{"formula": "Ti2CoNiPt2Zn2", "space_group": "P-4m2", "property": "magnetic moments under pressure", "method": {"name": "r²SCAN, from cells of slightly less and more volume with the shape and atoms relaxed, at 0 K", "program": "dft", "known_error": "In our tests of r²SCAN on three strongly magnetic metals, the net moment's fall with pressure was within 12% of the measured one in two of them, but three times too small in YFe₂, and in 29 crystals whose d ln m/d ln V was 1 or more, another meta-GGA found no magnetic order in half, and typically differed by a factor of two in the rest."}, "notes": ["The values leave out spin–orbit coupling.", "The remaining notes are on the crystal's structure and ground state.", "r²SCAN can give a metal moments that are too large, or that the real one lacks, and can choose the wrong order."], "structure": {"cell": {"a": 4.264, "c": 6.039}, "sites": [["Ti", "2g", 0, 0.5, 0.2504], ["Co", "1a", 0, 0, 0], ["Ni", "1c", 0.5, 0.5, 0.5], ["Pt", "1b", 0.5, 0.5, 0], ["Pt", "1d", 0, 0, 0.5], ["Zn", "2g", 0, 0.5, 0.7501]], "relaxed_in": "r²SCAN", "starting_structure": "a calculated one from the Open Quantum Materials Database"}, "values": {"log_moment_slope_with_log_volume": 0.92, "hydrostatic_bulk_modulus_GPa": 187}, "ground_state": {"method": "r²SCAN", "program": "dft", "energy_above_hull_meV_per_atom": 0, "magnetic_order": "antiferromagnetic"}, "notes_on_the_results": {"notes": ["With 2% less and more volume (steps of 0.02 in ln V), and the shape and atoms relaxed, in the same magnetic order, the pressure changes by +3.91 and −3.56 GPa, which is a bulk modulus of 187 GPa. Each 1% of volume changes a by 0.33% and c by 0.33%.", "The integral of the spin density's size, which is 0.26 μB per atom, changes by −1.85% when squeezed and by +1.82% when stretched, so d ln m/d ln V is 0.92."]}, "run_times": {"this_property": ["r²SCAN relaxation in a fixed cell, 7 runs (16 atoms, 392 k-points, spin-polarised): from 56 s (2 steps) to 1.9 min (3 steps) on 16 vCPUs (Intel Xeon), summing to 9.7 min."]}}